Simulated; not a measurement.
{"formula": "Tl2Cu2USe4", "space_group": "C2/m", "property": "Bader charges", "method": {"name": "r²SCAN+rVV10, with Bader's analysis of the density", "program": "our DFT code", "known_error": "In our tests on over 100 crystals, our DFT code's and VASP's mean charges of an element differed by 0.01 e in the median, and by about 0.3 e at most, in perchlorates, where our DFT code's match a calculation with all the electrons."}, "notes": ["Sites are numbered by element in the order of the structure's list, and are given only where an element's atoms differ by 0.05 e or more.", "A Bader charge is not an oxidation state: in a salt it's usually smaller, and in an alloy it also counts how the atoms share the space.", "Our own script averages the atoms' charges, and gives any maximum of the density on a bond between two like atoms of a non-metal or metalloid to those atoms.", "The values leave out spin–orbit coupling.", "The remaining notes are on the crystal's structure and ground state.", "A partly filled 5f shell has several states in r²SCAN, and a calculation can end in one that is up to 0.1 eV per atom above the lowest, with another gap and another ranking of the magnetic orders.", "The ground state's moments on uranium are the spins alone, without the orbital moments that spin–orbit coupling brings. The real moments on uranium, and their order, may be quite different, or they may vanish.", "r²SCAN puts the filled 5f levels of uranium too high and the empty ones too low, so the real gap may be much wider than r²SCAN's.", "The ground state's two gaps alone don't show whether spin–orbit coupling has inverted the bands.", "With spin–orbit coupling a gap in r²SCAN+rVV10 is usually too narrow, unless the bands are inverted, so it needn't be nearer the real one than the gap without.", "r²SCAN+rVV10 can choose the wrong magnetic order, or give one to a crystal that really has none."], "structure": {"cell": {"a": 14.67, "b": 4.058, "c": 7.881, "beta": 109.3}, "sites": [["Tl", "4i", 0.137, 0, 0.5671], ["Cu", "4i", 0.3158, 0, 0.0098], ["U", "2a", 0, 0, 0], ["Se", "4i", 0.2008, 0, 0.1808], ["Se", "4i", 0.4763, 0, 0.2369]], "relaxed_in": "r²SCAN+rVV10", "starting_structure": "a calculated one from the Alexandria database"}, "values": {"mean_charges_e": {"Tl": 0.57, "Cu": 0.36, "U": 1.9, "Se": -0.94}, "charges_of_unlike_sites_e": {"Se1": -0.88, "Se2": -0.99}, "mean_basin_volumes_Å3": {"Tl": 29.9, "Cu": 13.7, "U": 20.3, "Se": 28.5}}, "ground_state": {"method": "r²SCAN+rVV10", "program": "our DFT code", "energy_above_hull_meV_per_atom": 1, "magnetic_order": "ferromagnetic"}, "run_times": {"this_property": ["Our DFT code, r²SCAN+rVV10 single point with Bader charges (9 atoms, 192 k-points, spin-polarised): 3.0 min on 16 vCPUs (Intel Xeon)."]}}